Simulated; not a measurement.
{"formula": "CrNi2Pt", "space_group": "P4/mmm", "property": "optical response and colour of a metal", "method": {"name": "r²SCAN", "program": "dft", "known_error": "In our tests on 21 metals, its reflectance near 633 nm missed the measured one by 4 percentage points in the median, but by 19 to 28 in copper, TiN and AuAl₂, and in an earlier test by 38 in VN."}, "notes": ["The spectrum is that of independent particles, without local fields or spin–orbit coupling. The free electrons' damping isn't calculated, but taken as 0.1 eV. The transitions between bands are smeared by 0.1 eV, and their lifetimes, which would smooth peaks and dips, are left out.", "A reflectance is a flat surface's at normal incidence, and the colour is that of its mirror reflection in daylight. They and ε are means over polarisations. The film is free-standing and has that mean ε, and the sunlight is AM1.5G. The sphere is far smaller than the wavelength, and a value for a range is a mean over photon energy.", "These are the figures of the magnetic order that is given, and can change much with that order. The plasma energy and colour can be far off if the moments are false.", "The lowest plasmon is taken as the first energy at which ε₁ rises through zero with an ε₂ under 2, or under 5 if that zero is sharp. The strongest peak of energy loss can lie far higher. Over 8 eV ε₁ often grazes zero, so the plasmon can be many eV wide, and another zero could have counted. Its energy hasn't been tested against measurement.", "The remaining notes are on the crystal's structure and ground state.", "r²SCAN puts the magnetic metals Cr, Fe and Co too low in energy beside many of their compounds, so one that has been made can seem unstable, most of all where that element is among its competing phases.", "r²SCAN can give a metal moments that are too large, or that the real one lacks, and can choose the wrong order."], "structure": {"cell": {"a": 3.696, "c": 3.626}, "sites": [["Cr", "1a", 0, 0, 0], ["Ni", "2e", 0, 0.5, 0.5], ["Pt", "1c", 0.5, 0.5, 0]], "relaxed_in": "r²SCAN", "starting_structure": "a calculated one from the Open Quantum Materials Database"}, "values": {"unscreened_plasma_energy_of_free_electrons_eV": 5.03, "least_unscreened_plasma_energy_over_polarisations_eV": 4.95, "polarisation_of_plasmon_and_onset": "none, as they are those of the mean ε", "lowest_plasmon_eV": 22.52, "interband_onset_eV": null, "reflectance_percent": {"450 nm": 66, "550 nm": 71, "633 nm": 68, "650 nm": 68}, "permittivity_at_633_nm": {"ε1": -5.4, "ε2": 45}, "interband_ε2": {"0.5 eV": 72, "0.75 eV": 41, "1 eV": 32, "1.25 eV": 31, "1.5 eV": 31, "2 eV": 43, "3 eV": 17, "5 eV": 5.8}, "plasmonic_quality_−ε1/ε2_at_633_nm": 0.12, "colour_CIELAB": {"L*": 87, "a*": -3, "b*": 2, "C*": 4}, "sunlight_absorbed_by_an_opaque_piece_percent": 33, "daylight_through_a_10_nm_film_percent": 10, "width_of_hyperbolic_range_eV": 0.0, "absorption_of_a_small_sphere_in_water_um2_per_um3": {"400 to 700 nm": 9.7, "700 to 1350 nm": 3.9}, "mean_interband_ε2_from_800_to_2500_nm": 38}, "ground_state": {"method": "r²SCAN", "program": "dft", "energy_above_hull_meV_per_atom": 79, "magnetic_order": "ferrimagnetic"}, "notes_on_the_results": {"notes": ["The free electrons' plasma energy is 5.03 eV (4.9 across c and 5.2 along c). The mean ε₁ first rises through zero at 1.21 eV, but with an ε₂ of 32 that is too damped to count as a plasmon. The lowest zero that is sharp, or has little loss, is the plasmon at 22.52 eV.", "Up to 8 eV, the mean ε₂ of the transitions between bands has a local peak of 48 at 1.9 eV. It is already over 1 at 0.3 eV, the lowest energy that is looked at, so no onset is given. A clear window, in which it stays under 1 just above the plasmon, is looked for only where the plasmon lies under 5 eV.", "The absorption of a small sphere of it in water has no strong, clear peak between 0.5 and 5 eV, but rises to 91 μm² per μm³ by 5 eV. The sphere's plasmon needs ε₁ near −3.5 and a small ε₂.", "From 1.18 eV to 1.37 eV, ε₁ is negative for one polarisation and positive for another, and that is the widest of several such stretches. But to count as hyperbolic it has to be larger in size than ε₂ in both, and no such range is 0.05 eV wide. Within that stretch it comes nearest at 1.24 eV, where ε is 2.6 + 31i across c and −2.6 + 35i along c."]}, "run_times": {"this_property": ["r²SCAN single point with independent-particle optics (4 atoms, 4,056 k-points, 2,028-point k-mesh for the optics, 74 bands, k·p interpolation between the k-points, spin-polarised): 93 s on 4 vCPUs (AMD EPYC)."]}}